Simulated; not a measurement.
{"formula": "Co5Ga", "space_group": "C2/m", "property": "relaxed structure and formation energy", "method": {"name": "r²SCAN", "program": "dft", "known_error": "On magnetic metals in our tests, it missed measured formation enthalpies by 0.08 eV per atom and volumes by 2% on average. Its competing phases and elements may have used one too. Put on one zero, their energies agreed within 0.13 meV per atom in nine of ten, but about one magnetic run in fifty ended in another state."}, "notes": ["A learned potential took the relaxation's first steps, and DFT finished it. No distortion of lower symmetry was looked for, except any that an order of spins or orbitals brings, so the crystal may be unstable against one.", "The hull is built from a list of measured and predicted phases of these elements, in the same method. Most of those were relaxed by a learned potential and then loosely by DFT, which in a few left the potential's cell as it was.", "In our tests the cohesive energies of 22 transition metals missed by 0.4 eV per atom on average, and a compound carries its elements' errors in proportion.", "The states at the Fermi level are averaged over about 0.1 eV.", "A label such as Co1 counts that element's sites, in the structure's order.", "The formation energy is relative to ferromagnetic fcc Co (lower in r²SCAN than its usual form) and α-Ga.", "Our list of phases has no other structure of this formula, so none was compared.", "r²SCAN puts the magnetic metals Cr, Fe and Co too low in energy beside many of their compounds, so one that has been made can seem unstable, most of all where that element is among its competing phases. In our tests, the formation energies of CoSb, Co₂P, Zr₂Co, HfCo₂, FeGe, FeSi and Cr₃Si lay about 0.1 to 0.2 eV per atom above measured ones, but those of Pt's alloys with Cr or Fe (CrPt₃, FePt, FePt₃ and Fe₃Pt) lay about as far below.", "r²SCAN can give a metal moments that are too large, or that the real one lacks, and can choose the wrong order."], "values": {"formation_energy_eV_per_atom": -0.022, "energy_above_hull_meV_per_atom": 41, "cohesive_energy_eV_per_atom": 4.43, "band_gap_eV": 0.0, "states_at_fermi_level_per_eV_per_atom": 0.71, "unenhanced_sommerfeld_coefficient_mJ_per_K2_per_mol_of_atoms": 1.68, "density_g_per_cm3": 8.93, "volume_Å3_per_atom": 11.29, "magnetic_order": "ferromagnetic", "kind_of_order_is_decided_in_this_method": true, "net_moment_μB_per_formula_unit": 8.52, "dimensions_of_bonding": 3, "is_polar": false, "nearest_neighbours_Å": {"Co–Co": 2.45, "Co–Ga": 2.52}, "neighbours": {"Co1": "10 Co (2 at 2.48, 4 at 2.50 and 4 at 2.53 Å) and 2 Ga at 2.52 Å [cuboctahedron]", "Co2": "10 Co at 2.45 to 2.57 Å and 2 Ga at 2.55 Å [cuboctahedron]", "Co3": "9 Co at 2.47 to 2.57 Å and 3 Ga at 2.53 Å [cuboctahedron]", "Ga": "12 Co (2 at 2.52, 6 at 2.53 and 4 at 2.55 Å) [cuboctahedron]"}, "shortest_distances_of_other_pairs_Å": {"Ga–Ga": 3.56}, "lowest_mixture_of_other_formulas": [{"formula": "Co", "share_of_atoms": 0.667}, {"formula": "CoGa", "space_group": "Pm-3m", "share_of_atoms": 0.333, "formation_energy_eV_per_atom": -0.189, "structure_is_from": "the Materials Project"}], "energy_above_that_mixture_meV_per_atom": 41}, "structure": {"cell": {"a": 7.977, "b": 3.56, "c": 5.037, "beta": 108.67}, "sites": [["Co", "2a", 0, 0, 0], ["Co", "4i", 0.3282, 0, 0.1588], ["Co", "4i", 0.3347, 0, 0.6718], ["Ga", "2c", 0, 0, 0.5]], "relaxed_in": "r²SCAN", "before_relaxation": {"source": "a calculated one from the Alexandria database", "space_group": "C2/m", "cell": {"a": 7.922, "b": 3.561, "c": 5.044, "beta": 107.98}, "sites": [["Co", "2a", 0, 0, 0], ["Co", "4i", 0.3269, 0, 0.1566], ["Co", "4i", 0.3355, 0, 0.6728], ["Ga", "2c", 0, 0, 0.5]]}}, "notes_on_the_results": {"notes": ["The relaxed crystal is itself among the listed phases, one from Alexandria."]}, "run_times": {"relaxation_and_ground_state": ["The learned potential PET-OMat, first guess at the structure, which DFT may not use (6 atoms): 4 s on 4 vCPUs (AMD EPYC).", "r²SCAN single point, 25 runs: from 7 s (6 atoms, 162 k-points, spin-polarised) to 4.0 min (12 atoms, 735 k-points, spin-polarised) on 4 vCPUs, summing to 14 min.", "r²SCAN single point, 4 runs (12 atoms, spin-polarised, light settings): from 9 s (270 k-points) to 37 s (288 k-points) on 16 vCPUs, summing to 74 s.", "r²SCAN single point, 2 runs (12 atoms, 270 k-points, spin-polarised, light settings): 3 s each on one H100 GPU.", "r²SCAN relaxation (6 atoms, 576 k-points, spin-polarised, 6 steps): 26 s on 4 vCPUs (Intel Xeon 6975P-C).", "r²SCAN relaxation, 2 runs (12 atoms, spin-polarised): 4 s (288 k-points, 6 steps) and 5 s (315 k-points, 7 steps) on one H100 GPU.", "r²SCAN single point, with its SCF unconverged (6 atoms, 480 k-points, spin-polarised, light settings): 5.1 min on 4 vCPUs (Intel Xeon Platinum 8259CL).", "r²SCAN single point (6 atoms, 480 k-points, spin-polarised, light settings): 34 s on one H100 GPU.", "r²SCAN single point with band energies, 2 runs (6 atoms, 1,470 k-points, bands at 430 k-points, spin-polarised): 57 s each on 4 vCPUs (AMD EPYC).", "Together these used 1.7 vCPU-hours and 50 s of an H100."]}}